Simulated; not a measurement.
{"material": "amorphous Nb₆₉Ti₃₁ oxide", "family": "optical oxide films and glasses", "design": {"base": "Nb", "second": "Ti", "second_percent": 31, "third": null, "third_percent": 0, "fourth": null, "fourth_percent": 0}, "nominal_atomic_percent": {"Nb": 20.63, "O": 70.1, "Ti": 9.27}, "method": "One cell of this glass, which learned potentials quenched from the melt and DFT then relaxed. One cell's values scatter about the glass's. Springs kept the hot anions from pairing. So fast a quench leaves more disorder than a real glass has, and the composition may really crystallise or unmix. VASP then calculated the cells in r²SCAN+rVV10 at one k-point, without spin. A cell counts as relaxed if no force is over 0.15 eV/Å. A learned potential proposes how the ions follow a strain or a field, and directions in which it slides are pinned. That can leave one cell's modulus a fifth too high. The moduli are Voigt's averages, an upper bound. Neighbours are counted within 1.32 times the cation's usual distance to its three nearest anions, and their means are over the cations. The mean bond length averages each kind of bond's median. The formation energy is from the elements' crystals and molecules, whose runs had their own cutoff and k-meshes, with no correction. The electrons' responses are plain r²SCAN's. The spectrum is of independent electrons on a finer mesh, with the empty bands raised by HSE06's shift. Tauc's line is fitted where α is 30,000 to 200,000 per cm, and no gap is given where it ends well below the cells' lowest transitions. The index is at 633 nm, from ε∞ in a finite field, with that spectrum's dispersion.", "check_against_measurements": {"summary": "Against measurements on dense films and bulk glasses of oxides and oxynitrides, this method's mean error, and its root-mean-square error in a change, were: density 1% low and 5% (45 cases); Young's modulus 18% low and 21% (29 cases); index 1% high and 3% (34 cases); dielectric constant κ 3% low and 37% (76 cases); Tauc gap 13% low and 23% (31 cases, and 1 with no value). Over amorphous materials of all sorts, they were 1% high and 2% for 50 bond lengths, and 1% high and 13% for 53 coordination numbers. No formation energy or thermal conductivity was compared.", "properties": {"density": {"bar": "met", "least_change_taken_as_resolved": "12%"}, "Young's modulus": {"bar": "missed, with an error in a change of 21% (23% among films), against a bar of 11% and 64% for predicting no change", "least_change_taken_as_resolved": "26%"}, "refractive index": {"bar": "missed, with an error in a change of 4.1% among films, against a bar of 3.5% and 19% for predicting no change", "least_change_taken_as_resolved": "7%"}, "dielectric constant κ": {"bar": "missed, with an error in a change of 37% (45% among films), against a bar of 15% and 90% for predicting no change", "least_change_taken_as_resolved": "57%"}, "Tauc gap": {"bar": "missed, with an error in a change of 23%, against a bar of 9% and 39% for predicting no change", "least_change_taken_as_resolved": "26%"}, "mean bond length": {"bar": "missed, with an error in a change of 2.7% among films, against a bar of 2% and 22% for predicting no change", "least_change_taken_as_resolved": "4%"}, "mean coordination number": {"bar": "missed, with an error in a change of 13% (15% among films), against a bar of 10% and 69% for predicting no change", "least_change_taken_as_resolved": "17%"}}}, "atoms_in_the_cell": {"Nb": 20, "O": 68, "Ti": 9}, "density_g_per_cm3": 4.482, "youngs_modulus_gpa": 86.297, "mean_coordination": 5.655, "mean_bond_length_angstrom": 1.97, "formation_energy_ev_per_atom": -2.971, "static_dielectric_constant": 29.946, "refractive_index": 2.319, "tauc_gap_ev": 4.02, "bulk_modulus_gpa": 67.736, "shear_modulus_gpa": 33.509, "electronic_dielectric_constant": 5.073, "hse06_gap_between_levels_at_gamma_ev": 4.015, "failures": [], "structure_from_the_learned_potential": {"cubic_cell_side_angstrom": 10.735, "positions_angstrom": {"Nb": [[3.859, 10.427, 2.78], [10.63, 6.673, 9.731], [3.365, 0.881, 8.535], [9.347, 0.004, 0.774], [1.74, 5.518, 5.518], [2.914, 5.529, 9.589], [6.136, 9.918, 10.634], [10.49, 3.156, 5.589], [9.322, 6.057, 4.116], [4.509, 4.816, 4.112], [3.58, 2.784, 0.811], [6.525, 1.948, 9.166], [6.149, 4.634, 0.734], [6.08, 6.892, 8.421], [7.729, 10.268, 6.703], [7.723, 7.459, 1.277], [1.243, 5.18, 2.065], [4.733, 8.386, 5.319], [0.344, 8.912, 5.61], [1.15, 8.389, 1.999]], "O": [[5.018, 4.057, 2.449], [2.215, 6.83, 1.636], [5.309, 9.709, 1.456], [4.185, 8.725, 3.534], [9.161, 8.977, 5.866], [3.658, 1.198, 6.702], [9.67, 2.391, 4.099], [7.963, 6.69, 5.249], [5.54, 3.387, 5.143], [3.197, 4.359, 8.276], [2.453, 9.646, 1.612], [7.754, 5.899, 7.845], [7.454, 0.602, 10.466], [5.64, 2.805, 0.036], [8.342, 4.659, 3.443], [4.102, 6.943, 9.254], [0.911, 4.555, 6.765], [6.269, 5.45, 9.837], [3.198, 9.733, 8.726], [3.332, 9.422, 6.026], [6.617, 0.399, 7.945], [6.284, 9.295, 5.461], [1.668, 6.907, 8.81], [1.204, 5.246, 10.701], [4.977, 0.409, 9.793], [9.841, 2.508, 7.277], [0.131, 2.455, 9.78], [2.591, 0.464, 3.908], [9.211, 0.076, 7.673], [4.116, 1.301, 1.709], [7.891, 9.37, 1.02], [3.418, 4.361, 5.727], [9.892, 7.449, 8.285], [10.336, 4.117, 1.563], [0.014, 6.562, 2.684], [8.498, 7.435, 2.917], [3.95, 4.719, 0.265], [2.687, 6.951, 6.184], [9.101, 4.522, 6.082], [4.773, 2.427, 8.397], [8.27, 2.787, 9.412], [4.875, 7.922, 7.291], [1.501, 2.441, 5.422], [0.463, 0.025, 5.486], [2.671, 5.323, 3.616], [6.825, 3.26, 7.575], [5.354, 5.416, 7.324], [0.303, 8.002, 0.233], [1.191, 8.54, 3.927], [6.396, 8.129, 10.034], [10.39, 9.845, 1.991], [1.477, 0.883, 7.896], [6.234, 6.374, 1.631], [7.877, 4.029, 0.944], [9.402, 1.814, 1.223], [1.177, 8.8, 7.217], [2.181, 3.413, 1.854], [2.786, 1.997, 10.07], [5.149, 6.441, 4.599], [10.576, 6.836, 5.58], [5.205, 0.56, 3.967], [9.723, 4.845, 9.231], [8.877, 6.652, 0.163], [7.376, 8.32, 7.598], [7.59, 0.94, 5.467], [7.234, 2.166, 2.894], [0.285, 4.69, 4.218], [10.301, 10.643, 9.985]], "Ti": [[4.778, 3.807, 7.051], [8.491, 4.087, 7.797], [6.359, 1.788, 4.409], [8.684, 7.248, 6.813], [8.79, 3.055, 2.608], [9.717, 3.524, 10.583], [2.16, 0.789, 5.623], [10.541, 1.145, 8.514], [2.911, 8.191, 7.777]]}}, "structure_relaxed_by_dft": {"cubic_cell_side_angstrom": 10.775, "positions_angstrom": {"Nb": [[3.884, 10.495, 2.833], [10.696, 6.71, 9.744], [3.358, 0.849, 8.511], [9.374, 0.019, 0.794], [1.798, 5.37, 5.588], [2.972, 5.589, 9.626], [6.149, 9.994, 10.679], [10.428, 3.201, 5.641], [9.368, 6.13, 4.107], [4.535, 4.777, 4.102], [3.579, 2.773, 0.742], [6.534, 1.96, 9.205], [6.158, 4.676, 0.736], [6.151, 6.97, 8.47], [7.767, 10.277, 6.752], [7.798, 7.503, 1.274], [1.279, 5.197, 2.02], [4.84, 8.348, 5.307], [0.326, 8.947, 5.615], [1.158, 8.414, 1.988]], "O": [[5.052, 4.052, 2.442], [2.258, 6.841, 1.652], [5.352, 9.823, 1.482], [4.26, 8.785, 3.557], [9.169, 9.032, 5.898], [3.608, 1.049, 6.65], [9.646, 2.438, 4.135], [7.956, 6.73, 5.244], [5.601, 3.402, 5.172], [3.283, 4.393, 8.329], [2.477, 9.652, 1.661], [7.796, 5.953, 7.892], [7.441, 0.661, 10.573], [5.61, 2.83, 10.736], [8.407, 4.722, 3.43], [4.151, 6.988, 9.275], [0.864, 4.551, 6.87], [6.308, 5.501, 9.89], [3.199, 9.748, 8.69], [3.371, 9.26, 6.032], [6.711, 0.374, 8.058], [6.335, 9.352, 5.491], [1.689, 6.903, 8.816], [1.238, 5.294, 10.727], [4.958, 0.379, 9.802], [9.82, 2.544, 7.337], [0.103, 2.472, 9.837], [2.591, 0.427, 3.98], [9.287, 0.069, 7.691], [4.051, 1.316, 1.716], [7.938, 9.403, 0.98], [3.471, 4.292, 5.752], [9.92, 7.489, 8.324], [10.373, 4.158, 1.561], [0.034, 6.557, 2.674], [8.588, 7.531, 2.919], [3.981, 4.744, 0.276], [2.638, 6.849, 6.237], [9.103, 4.58, 6.155], [4.788, 2.332, 8.306], [8.295, 2.804, 9.458], [4.942, 7.913, 7.284], [1.441, 2.56, 5.375], [0.4, 0.042, 5.497], [2.674, 5.225, 3.63], [6.832, 3.312, 7.661], [5.415, 5.458, 7.373], [0.372, 8.041, 0.206], [1.139, 8.563, 3.934], [6.424, 8.174, 10.086], [10.432, 9.862, 1.966], [1.448, 0.937, 7.885], [6.322, 6.384, 1.649], [7.874, 4.0, 0.962], [9.441, 1.834, 1.263], [1.192, 8.831, 7.202], [2.174, 3.426, 1.77], [2.793, 1.995, 10.033], [5.148, 6.412, 4.6], [10.496, 6.916, 5.64], [5.225, 0.59, 3.987], [9.757, 4.876, 9.284], [8.971, 6.673, 0.198], [7.426, 8.358, 7.633], [7.6, 0.96, 5.552], [7.254, 2.179, 2.943], [0.24, 4.757, 4.327], [10.304, 10.709, 10.034]], "Ti": [[4.856, 3.851, 7.106], [8.513, 4.136, 7.882], [6.396, 1.799, 4.468], [8.75, 7.246, 6.785], [8.79, 3.078, 2.614], [9.732, 3.544, 10.641], [2.037, 0.893, 5.642], [10.547, 1.165, 8.546], [2.938, 8.2, 7.722]]}}, "run_times": ["melt and quench on the learned potential PET-MAD-S 1.6 (with VASP's single points, to correct its pressure), 6 runs (97 atoms): 8,108 to 8,432 s each on 4 vCPUs (AMD EPYC).", "r²SCAN+rVV10 relaxation in VASP, 6 runs (97 atoms): 582 to 1,464 s each on 16 vCPUs (AMD EPYC, Intel Xeon).", "r²SCAN response to a field in VASP, 4 runs (97 atoms): 2,098 to 3,795 s each on 16 vCPUs (AMD EPYC, Intel Xeon).", "r²SCAN response to a field in VASP (again, by damped steps, as the Born charges had missed their sum rule), 3 runs (97 atoms): 5,636 to 6,547 s each on 16 vCPUs (AMD EPYC).", "r²SCAN+rVV10 force constants in VASP, 4 runs (97 atoms): 635 to 1,231 s each on 16 vCPUs (AMD EPYC, Intel Xeon).", "r²SCAN+rVV10 elastic constants in VASP, 6 runs (97 atoms): 940 to 1,715 s each on 16 vCPUs (AMD EPYC, Intel Xeon).", "HSE06 levels in VASP, 4 runs (97 atoms): 239 to 361 s each on 16 vCPUs (AMD EPYC).", "r²SCAN optical spectrum in VASP, 4 runs (97 atoms): 762 to 1,286 s each on 16 vCPUs (AMD EPYC)."]}